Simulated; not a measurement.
{"formula": "Mg4MnRh5", "space_group": "P4/mmm", "property": "Bader charges", "method": {"name": "r²SCAN, with Bader's analysis of the density", "program": "our DFT code", "known_error": "In our tests on over 100 crystals, our DFT code's and VASP's mean charges of an element differed by 0.01 e in the median, and by about 0.3 e at most, in perchlorates, where our DFT code's match a calculation with all the electrons."}, "notes": ["Sites are numbered by element in the order of the structure's list, and are given only where an element's atoms differ by 0.05 e or more.", "A Bader charge is not an oxidation state: in a salt it's usually smaller, and in an alloy it also counts how the atoms share the space.", "Our own script averages the atoms' charges, and gives any maximum of the density on a bond between two like atoms of a non-metal or metalloid to those atoms.", "Electrons between the atoms, as in an electride, count as an atom's unless the density has a maximum there.", "The remaining notes are on the crystal's structure and ground state.", "r²SCAN can give a metal moments that are too large, or that the real one lacks, and can choose the wrong order."], "caution": "The crystal's structure or ground state is in some doubt; see the notes after the results.", "values": {"mean_charges_e": {"Mg": 1.58, "Mn": 0.81, "Rh": -1.43}, "charges_of_unlike_sites_e": {"Rh1": -1.58, "Rh2": -1.17, "Rh3": -1.61}, "mean_basin_volumes_Å3": {"Mg": 5.1, "Mn": 10.6, "Rh": 22.9}}, "structure": {"cell": {"a": 3.073, "c": 15.414}, "sites": [["Mg", "2g", 0, 0, 0.1988], ["Mg", "2g", 0, 0, 0.3994], ["Mn", "1a", 0, 0, 0], ["Rh", "1d", 0.5, 0.5, 0.5], ["Rh", "2h", 0.5, 0.5, 0.0948], ["Rh", "2h", 0.5, 0.5, 0.2986]], "relaxed_in": "r²SCAN", "starting_structure": "a calculated one from the Alexandria database"}, "ground_state": {"method": "r²SCAN", "program": "our DFT code", "energy_above_hull_meV_per_atom": 6, "magnetic_order": "antiferromagnetic"}, "notes_on_the_results": {"notes": ["The remaining notes are on the crystal's structure and ground state.", "In its magnetic order, a distortion shifts atoms by up to 0.02 Å, which is averaged out in the structure that is given."]}, "run_times": {"this_property": ["Our DFT code, r²SCAN single point with Bader charges (40 atoms, 144 k-points, spin-polarised): 2.6 min on 16 vCPUs (AMD EPYC)."]}}